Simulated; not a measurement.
{"formula": "Li2HPO3·H2O", "space_group": "P2_1/c", "property": "point defect", "of": {"defect": "H vacancy", "site": ["H", "4e", 0.0755, 0.7358, 0.2511]}, "method": {"name": "HSE06 supercell at one k-point, with the atoms held where r²SCAN+rVV10 left them after a search in PBEsol, and corrected for its size", "program": "VASP 6.6.1, with our DFT code for the band gap and the permittivities, and pydefect 0.10.1 for the correction"}, "notes": ["Only the nearest neighbours are listed, so longer bonds may be left out.", "The remaining notes are on the crystal's structure and ground state.", "The gap in r²SCAN+rVV10 is typically 20 to 30% too narrow, by our tests."], "caution": "Some of these results are doubtful; see the notes after them.", "structure": {"cell": {"a": 4.985, "b": 8.975, "c": 16.646, "beta": 93.41}, "sites": [["Li", "4e", 0.1771, 0.1478, 0.0468], ["Li", "4e", 0.1887, 0.6796, 0.6114], ["Li", "4e", 0.3047, 0.6686, 0.9461], ["Li", "4e", 0.3069, 0.1569, 0.4399], ["H", "4e", 0.0755, 0.7358, 0.2511], ["H", "4e", 0.2271, 0.0111, 0.8078], ["H", "4e", 0.2271, 0.0632, 0.288], ["H", "4e", 0.3062, 0.0225, 0.6818], ["H", "4e", 0.2884, 0.0802, 0.1984], ["H", "4e", 0.3886, 0.7341, 0.2426], ["P", "4e", 0.2002, 0.0113, 0.602], ["P", "4e", 0.3023, 0.0019, 0.8905], ["O", "4e", 0.1054, 0.5066, 0.8952], ["O", "4e", 0.18, 0.6394, 0.4222], ["O", "4e", 0.185, 0.1425, 0.9276], ["O", "4e", 0.2238, 0.7112, 0.7281], ["O", "4e", 0.2623, 0.1378, 0.2473], ["O", "4e", 0.3021, 0.1481, 0.5581], ["O", "4e", 0.3106, 0.6331, 0.0671], ["O", "4e", 0.3907, 0.0002, 0.1028]], "relaxed_in": "r²SCAN+rVV10", "starting_structure": "a calculated one from the Materials Project"}, "values": {"host_band_gap_eV": 7.91, "stable_charges": [1, 0, -1], "transition_levels": [{"charges": "+1/0", "above_valence_band_eV": 1.24, "below_conduction_band_eV": 6.67}, {"charges": "0/-1", "above_valence_band_eV": 2.36, "below_conduction_band_eV": 5.55}]}, "ground_state": {"method": "r²SCAN+rVV10", "program": "our DFT code", "energy_above_hull_meV_per_atom": 18, "magnetic_order": "none"}, "notes_on_the_results": {"notes": ["Charges from +1 to −1 were calculated, in a supercell of 160 atoms whose images lie 10.0 Å apart. There, at one mean-value k-point, away from Γ, VASP relaxed eight defect structures with PBEsol, and then, with r²SCAN+rVV10, the best at each charge that the defect held. A relaxation stops, often at its first step in the second functional, once it is predicted to gain under 4 meV more in the first or 8 meV in the second, and that gain is counted. One that runs out of steps may have up to 50 meV left. The size correction (after Kumagai and Oba) uses a static permittivity of 4.0 to 5.9 by axis. Of three sites it is on the one that is lowest at a charge of −1, by 0.01 and 0.44 eV in PBEsol. Its other charges were started only there, and on another site its levels may differ. Of the six sites that H has, only three were calculated.", "VASP then ran HSE06 on three of the defect's structures and on the perfect cell, with the atoms held. Those are the states that were stable in r²SCAN or might become so, and the hybrid hasn't tested any other charge. The valence-band top is the perfect cell's highest level, moved by r²SCAN's step from its k-point to the true top, and the gap of 7.9 eV is HSE06's by our DFT code.", "As the Fermi level rises through the gap, the defect's charge goes from +1 to 0, then −1. (+1/0) lies 1.24 eV above the valence-band top and 6.67 eV below the conduction-band bottom. (0/−1) lies 2.36 eV above the valence-band top and 5.55 eV below the conduction-band bottom.", "Counting from the valence-band top, the study from r²SCAN+rVV10's energies, in the same gap, has (+1/0) at 1.00 eV; (0/−1) at 2.25 eV.", "At a charge of −1, one H atom nearby moves 1.3 Å, to lie between two empty sites, and then has 1 O at 1.02 Å. At a charge of 0, with one unpaired electron and 87% of the atoms' spin on one O, its nearest O (at first 0.98 Å away) moves about 0.55 Å outwards. At a charge of +1, one O atom nearby moves 1.1 Å away from the site, and then has 1 H at 1.04 Å.", "At a charge of +1, HSE06 leaves a force of 1.1 eV/Å, net of any in the perfect cell, on an atom, so that state might gain up to some tenths of an eV by relaxing.", "In the study in r²SCAN, the last hole at a charge of +1 is bound hardly more deeply, if at all, than one that traps itself in the perfect crystal, which gains 1.37 eV with its self-interaction avoided. So it may belong or pass to the host, and that charge may not be stable. HSE06 often makes so wide a gap too narrow, by a few tenths of an eV or, in the widest, by over 2 eV, so levels may lie further from one edge or both than is given, and one just inside the true gap may be missed."], "on_the_method": {"known_error": "This sort of defect wasn't checked systematically, but donors' levels deeper than 0.1 eV were 0.3 eV from measured ones on average, and anion vacancies' 0.5 eV."}}, "run_times": {"this_property": ["Our DFT code, r²SCAN single point, 2 runs (80 atoms): 9 s (16 k-points) and 26 s (60 k-points) on 16 vCPUs (AMD EPYC).", "Our DFT code, r²SCAN single point with band energies, 3 runs (80 atoms): from 11 s (16 k-points, bands at 5 k-points) to 33 s (16 k-points, bands at 44 k-points) on 16 vCPUs (AMD EPYC), summing to 57 s.", "Our DFT code, HSE06 single point with band energies (80 atoms, 8 k-points, bands at 2 k-points): 3.5 min on 32 vCPUs (AMD EPYC).", "Our DFT code, r²SCAN DFPT Γ-point phonons, permittivity and Born charges with their ground state (80 atoms, 16 k-points, further k-points of its own for the field's response): 4.7 min on 16 vCPUs (AMD EPYC).", "pydefect, finite-size charge corrections, 9 runs: 2 to 4 s each on 4 vCPUs (AMD EPYC), summing to 28 s.", "Its runs, timed or not, include those on the perfect crystal, and the semilocal search for the defect's structures."]}}